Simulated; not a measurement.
{"title": "On BaF₂(111), one Ba atom takes 1 CO", "sort": "ligand addition", "process": "A model of a step in thermal atomic layer etching. Materials and reagents are varied systematically, so this pair needn't be a known or workable etch.", "surface": "BaF₂(111). The reacting atom is one of the top Ba atoms, chosen for its low coordination. It starts with 7 F as neighbours, of which no F is terminal.", "notation": "Each energy is that of its equation's right side less the left, so it's negative where energy is released. What isn't in square brackets is a gas.", "series": [{"series": "On fluorides and fluorinated surfaces, a metal atom takes 1 CO", "what_changes": "the surface", "here": "BaF₂(111)"}, {"series": "On the (111) face of a fluorite difluoride, a metal atom takes 1 CO", "what_changes": "the compound", "here": "BaF₂"}, {"series": "On BaF₂(111), one Ba atom takes 1 of a neutral base", "what_changes": "the ligand", "here": "CO"}, {"series": "On BaF₂(111), one Ba atom takes one CO after another", "what_changes": "their number", "here": 1}], "method": {"slab": "The slab was cut from the crystal, at r²SCAN+rVV10's lattice, as a stoichiometric and nonpolar one whose ending the learned potential PET-MAD chose. Both its sides were relaxed in r²SCAN+rVV10 before its lowest atoms were held. For this record DFT relaxed all but the 18 held atoms of the slab's 81 (Ba₂₇F₅₄), in a periodic cell of 13.07 by 13.07 Å at 60° (1.48 nm²) that is 27.5 Å high.", "dft": "Plane-wave PAW DFT in our DFT code, with a cutoff of 570 eV (around which the plane waves fade out), the Γ point alone, Gaussian smearing of 0.02 eV and a dipole correction. Each gas is one molecule in a box, at the same cutoff. Structures were converged on r²SCAN+rVV10's own forces, to 0.03 eV/Å unless a doubt says otherwise, by our optimiser, in which a learned potential only chooses the next point. Each energy is then a single point with a search for lower electronic states, magnetic ones included. The values in HSE06-D3(BJ), rev-vdW-DF2, RPBE and ωB97M-V are such single points on r²SCAN+rVV10's structures, and not those methods' own minima or saddles. RPBE has no dispersion term, so can put a state that dispersion binds, as it does a large adsorbed molecule, far too high.", "search": "Each changed surface was searched with the potential PET-MAD-S 1.6, learned from r²SCAN without spin, with D3(BJ) added, in 144 to 480 relaxations from random starts, short hot dynamics, ligands placed anew and hops of anions. Only forms in which every ligand is whole and bonded to the reacting atom, and no other metal atom has moved by over 1.6 Å, were counted. Those counts include a deeper search, from new starts and with more moves of anions, for the surface without its Ba atom and 2 F. The vacancy was also searched without the limit on moves, which gained 0.1 eV at most. Molecules' shapes and spins were searched with the learned potential OrbMol-v2. DFT relaxed the lowest one or few of each, and its own lowest is given. A lower form may exist.", "crystal": "The bulk crystal is BaF₂ in the space group Fm-3m, relaxed in r²SCAN+rVV10, with a 6×6×6 mesh of k-points."}, "known_errors": ["This sort of step hasn't been checked against measurements on surfaces.", "A search with twice the effort and another seed led DFT to a form of one of the changed surfaces over 0.1 eV lower in 11 of 46 repeated cases (by up to 1.33 eV). Those repeats were made without any deeper search. On halides, slabs with 1.5 to 2.1 times the atoms changed 12 cases' energies by 0.076 eV on average (2.1% of their mean size), and by at most 0.22. VASP, on the same structures and where it found the same total moments, changed 26 cases' energies by 0.035 eV on average (1.3% of their mean size), and by at most 0.18. A finer k-mesh changed 24 cases' energies by 0.007 eV on average (0.2% of their mean size), and by at most 0.08.", "With two or more ligands on the atom, one search alone can miss a far lower form. ", "Molecules and crystals passed our check of the changes between like cases, against measured or tabulated enthalpies, which include the vibrations that these energies lack. r²SCAN+rVV10's mean errors, with their shares of the enthalpies' mean size, were 0.17 eV (5%) for 19 sublimations of halides, 0.10 eV (9%) for 13 gaseous dimers and adducts, 0.31 eV (33%) for 9 gas reactions that each exchange two to four F for Cl (half of it from InF₃ alone) and 0.33 eV (35%) for 4 reactions that form gaseous acetylacetonates. In the first two groups its values mostly lie above the enthalpies. On r²SCAN+rVV10's structures the four shares were 4, 8, 50 and 52% in HSE06-D3(BJ); 11, 10, 39 and 46% in rev-vdW-DF2; 43, 42, 41 and 53% in RPBE; 4, 5, 35 and 24% in ωB97M-V.", "Energies are electronic ones, extrapolated to no smearing, with no zero-point, thermal or entropy terms and no spin–orbit coupling. They hold for this slab and coverage, and the slab's size wasn't varied for this case.", "These are differences between minima. No barrier was calculated, nor any decomposition of the ligands, and each gas is the one written molecule, though some would condense or form larger ones."], "values": [{"quantity": "energy to take up the last ligand", "definition": "[the starting surface] + CO → [the surface with 1 CO on its Ba atom]", "eV": {"r²SCAN+rVV10": -0.19, "HSE06-D3(BJ)": -0.21, "rev-vdW-DF2": -0.16, "RPBE": -0.01, "ωB97M-V": -0.17}, "agreement": "The 4 methods with dispersion agree on the sign, and span 0.05 eV, or 26% of r²SCAN+rVV10's value."}, {"quantity": "energy for the atom to leave with its ligands", "definition": "[the surface with 1 CO on its Ba atom] → [the surface without its Ba atom and 2 F] + BaF₂(CO)", "eV": {"r²SCAN+rVV10": 5.91, "HSE06-D3(BJ)": 5.86, "rev-vdW-DF2": 5.43, "RPBE": 4.17, "ωB97M-V": 6.14}, "agreement": "The 4 methods with dispersion agree on the sign, and span 0.71 eV, or 12% of r²SCAN+rVV10's value. RPBE, without dispersion, has the same sign as r²SCAN+rVV10."}, {"quantity": "energy for the atom to leave as its plain halide", "definition": "[the starting surface] → [the surface without its Ba atom and 2 F] + BaF₂", "eV": {"r²SCAN+rVV10": 5.99, "HSE06-D3(BJ)": 5.87, "rev-vdW-DF2": 5.5, "RPBE": 4.29, "ωB97M-V": 6.19}, "agreement": "The 4 methods with dispersion agree on the sign, and span 0.69 eV, or 12% of r²SCAN+rVV10's value. RPBE, without dispersion, has the same sign as r²SCAN+rVV10."}, {"quantity": "energy of the whole removal from this site", "definition": "[the starting surface] + CO → [the surface without its Ba atom and 2 F] + BaF₂(CO)", "eV": {"r²SCAN+rVV10": 5.73, "HSE06-D3(BJ)": 5.65, "rev-vdW-DF2": 5.26, "RPBE": 4.17, "ωB97M-V": 5.97}, "agreement": "The 4 methods with dispersion agree on the sign, and span 0.71 eV, or 12% of r²SCAN+rVV10's value. RPBE, without dispersion, has the same sign as r²SCAN+rVV10."}, {"quantity": "energy of the whole removal from the bulk crystal", "definition": "[one Ba atom's share of the bulk crystal] + CO → BaF₂(CO)", "eV": {"r²SCAN+rVV10": 3.78, "HSE06-D3(BJ)": 3.8, "rev-vdW-DF2": 3.45, "RPBE": 2.66, "ωB97M-V": 3.93}, "agreement": "The 4 methods with dispersion agree on the sign, and span 0.48 eV, or 13% of r²SCAN+rVV10's value. RPBE, without dispersion, has the same sign as r²SCAN+rVV10."}], "states": {"about": "All of these are r²SCAN+rVV10's, unless a key names another method. An atom's number is its place in the cell, and a bonded neighbour is any atom within about 1.3 times the sum of the covalent radii. A slab's gap and edges are those of the whole thin slab at its k-points, surface states and underside included, so they aren't the material's own. Where a molecule has no bound empty level, its LUMO is a state of its box. The dipole is the whole cell's, and is positive where its positive end is on top. Numbers differ from state to state. Positions are those of the reacting atom, its ligands and their bonded neighbours, or of the atoms around a vacancy, with the vacuum along +z.", "each": [{"state": "the starting surface", "formula": "Ba₂₇F₅₄", "bonded_neighbours_Å": {"Ba26": "F46 2.64, F64 2.64, F66 2.64, F72 2.64, F37 2.67, F51 2.67, F59 2.68"}, "bonds_that_tie_it_to_the_surface_Å": {"Ba26": [2.64, 2.64, 2.64, 2.64, 2.67, 2.67, 2.68]}, "bader_charges_e": {"Ba26": 1.72}, "gap_eV": {"r²SCAN+rVV10": 6.94, "HSE06-D3(BJ)": 7.97}, "band_edges_from_the_vacuum_eV": {"r²SCAN+rVV10": {"highest_filled": -7.68, "lowest_empty": -0.74}, "HSE06-D3(BJ)": {"highest_filled": -8.71, "lowest_empty": -0.74}}, "dipole_e_Å": 0.0, "positions_Å": "Ba26 4.36 7.55 13.90; F37 2.18 8.80 12.99; F46 4.36 7.55 11.26; F51 6.54 8.80 12.99; F59 4.36 5.03 12.99; F64 4.36 10.06 14.69; F66 2.18 6.29 14.70; F72 6.53 6.29 14.69"}, {"state": "the surface with 1 CO on its Ba atom", "formula": "Ba₂₇COF₅₄", "other_starts_relaxed_by_dft_lie_higher_by_eV": [0.0], "bonded_neighbours_Å": {"Ba26": "F66 2.64, F72 2.64, F46 2.65, F59 2.67, F64 2.68, F37 2.68, F51 2.68, C82 3.26"}, "bonds_that_tie_it_to_the_surface_Å": {"Ba26": [2.64, 2.64, 2.65, 2.67, 2.68, 2.68, 2.68]}, "ligands'_bonds_to_metal_atoms_Å": ["CO: C82–Ba26 3.26"], "rise_from_its_starting_place_Å": 0.01, "bader_charges_e": {"Ba26": 1.71, "C82": 1.2, "sum over the ligands": 0.0}, "gap_eV": {"r²SCAN+rVV10": 5.82, "HSE06-D3(BJ)": 7.4}, "band_edges_from_the_vacuum_eV": {"r²SCAN+rVV10": {"highest_filled": -7.67, "lowest_empty": -1.85}, "HSE06-D3(BJ)": {"highest_filled": -8.7, "lowest_empty": -1.3}}, "dipole_e_Å": 0.01, "positions_Å": "Ba26 4.36 7.53 13.91; F37 2.18 8.81 13.00; F46 4.36 7.55 11.25; F51 6.53 8.81 13.00; F59 4.36 5.03 12.99; F64 4.36 10.08 14.73; F66 2.17 6.28 14.69; F72 6.55 6.28 14.69; C82 4.40 8.53 17.01; O83 4.43 9.28 17.86"}, {"state": "CO", "formula": "CO", "bader_charges_e": {"C1": 1.21}}, {"state": "the surface without its Ba atom and 2 F", "formula": "Ba₂₆F₅₂", "other_starts_relaxed_by_dft_lie_higher_by_eV": [0.3, 0.53], "bonded_neighbours_Å": {"F36": "Ba22 2.51, Ba24 2.61, Ba5 2.62", "F50": "Ba20 2.52, Ba26 2.61, Ba12 2.62", "F58": "Ba25 2.57, Ba19 2.57, Ba16 2.67", "F45": "Ba16 2.54, Ba5 2.54, Ba12 2.54", "F62": "Ba24 2.49, Ba26 2.49", "Ba22": "F36 2.51, F52 2.56, F28 2.57, F65 2.59, F43 2.64, F67 2.64", "Ba20": "F50 2.52, F52 2.55, F51 2.57, F64 2.59, F69 2.64, F67 2.64", "Ba25": "F56 2.52, F61 2.56, F58 2.57, F63 2.59, F66 2.63, F43 2.64"}, "gap_eV": {"r²SCAN+rVV10": 5.94, "HSE06-D3(BJ)": 6.9}, "dipole_e_Å": 0.22, "positions_Å": "Ba20 8.79 7.68 13.81; Ba22 13.00 7.68 13.81; Ba25 15.29 3.61 13.82; F36 15.06 8.87 12.99; F45 17.43 7.53 10.93; F50 6.73 8.87 12.99; F58 17.43 4.80 13.03; F62 17.43 10.73 15.13"}, {"state": "BaF₂(CO)", "formula": "BaCOF₂", "other_starts_relaxed_by_dft_lie_higher_by_eV": [0.0], "bonded_neighbours_Å": {"Ba1": "F2 2.21, F3 2.25, C4 3.11"}, "bader_charges_e": {"Ba1": 1.63, "F2": -0.81, "F3": -0.8, "C4": 1.17}, "homo_lumo_gap_eV": {"r²SCAN+rVV10": 4.88, "HSE06-D3(BJ)": 6.35}, "positions_Å": "Ba1 8.92 7.92 7.01; F2 9.89 6.07 6.29; F3 7.51 7.71 8.75; C4 9.65 8.55 9.97; O5 9.42 8.56 11.07"}, {"state": "BaF₂", "formula": "BaF₂", "bonded_neighbours_Å": {"Ba1": "F3 2.21, F2 2.21"}, "bader_charges_e": {"Ba1": 1.63, "F3": -0.81}}]}, "run_times": ["r²SCAN+rVV10 relaxation in our DFT code, with the learned potential PET-MAD choosing the steps, 9 runs (78 to 83 atoms): 27 to 155 s each on 16 vCPUs (AMD EPYC, Intel Xeon).", "r²SCAN+rVV10 single point in our DFT code, with a search for lower electronic states, 9 runs (78 to 83 atoms): 38 to 130 s each on 16 vCPUs (AMD EPYC, Intel Xeon).", "search for low forms with the learned potential PET-MAD and D3(BJ), 5 runs (78 to 83 atoms): 716 to 1,252 s each on 16 vCPUs (AMD EPYC, Intel Xeon).", "search for low forms with the learned potential PET-MAD and D3(BJ) (81 atoms): 1,353 s on 32 vCPUs (AMD EPYC).", "rev-vdW-DF2 single point in our DFT code, with a search for lower electronic states, 4 runs (78 to 83 atoms): 28 to 196 s each on 16 vCPUs (AMD EPYC, Intel Xeon).", "RPBE single point in our DFT code, with a search for lower electronic states, 4 runs (78 to 83 atoms): 19 to 51 s each on 16 vCPUs (AMD EPYC, Intel Xeon 6975P-C).", "HSE06-D3(BJ) single point in our DFT code, with a search for lower electronic states, 2 runs (78 to 81 atoms): 11 to 14 s each on one H200.", "ωB97M-V single point in our DFT code, with a search for lower electronic states, 3 runs (78 to 81 atoms): 24 to 29 s each on one H200.", "HSE06-D3(BJ) single point in our DFT code, with a search for lower electronic states, 2 runs (78 to 83 atoms): 15 s each on one H100.", "ωB97M-V single point in our DFT code, with a search for lower electronic states (83 atoms): 28 s on one H100.", "search for a molecule's low forms with the learned potential OrbMol-v2, 3 runs (3 to 5 atoms): 7 to 19 s each on 8 vCPUs (AMD EPYC, Intel Xeon).", "r²SCAN+rVV10 relaxation of a molecule in our DFT code, with the learned potential OrbMol-v2 choosing the steps, 4 runs (2 to 5 atoms): 11 to 77 s each on 16 vCPUs (AMD EPYC).", "r²SCAN+rVV10 single point of a molecule in our DFT code, with a search for lower electronic states, 4 runs (2 to 5 atoms): 32 to 61 s each on 8 vCPUs (AMD EPYC, AMD EPYC 9755, Intel Xeon).", "rev-vdW-DF2 single point of a molecule in our DFT code, with a search for lower electronic states, 3 runs (2 to 5 atoms): 18 to 45 s each on 8 vCPUs (AMD EPYC, AMD EPYC 9755).", "RPBE single point of a molecule in our DFT code, with a search for lower electronic states, 3 runs (2 to 5 atoms): 9 to 21 s each on 8 vCPUs (AMD EPYC).", "HSE06-D3(BJ) single point of a molecule in our DFT code, with a search for lower electronic states, 2 runs (2 to 3 atoms): 18 to 23 s each on 8 vCPUs (AMD EPYC).", "ωB97M-V single point of a molecule in our DFT code, with a search for lower electronic states, 2 runs (2 to 3 atoms): 58 to 92 s each on 8 vCPUs (AMD EPYC).", "HSE06-D3(BJ) single point of a molecule in our DFT code, with a search for lower electronic states (5 atoms): 9 s on one H100.", "ωB97M-V single point of a molecule in our DFT code, with a search for lower electronic states (5 atoms): 15 s on one H100.", "r²SCAN+rVV10 single point of the bulk crystal in our DFT code, with a search for lower electronic states (3 atoms): 4 s on 16 vCPUs (AMD EPYC).", "rev-vdW-DF2 single point of the bulk crystal in our DFT code, with a search for lower electronic states (3 atoms): 3 s on 16 vCPUs (AMD EPYC).", "RPBE single point of the bulk crystal in our DFT code, with a search for lower electronic states (3 atoms): 4 s on 16 vCPUs (AMD EPYC).", "HSE06-D3(BJ) single point of the bulk crystal in our DFT code, with a search for lower electronic states (3 atoms): 32 s on 16 vCPUs (AMD EPYC).", "ωB97M-V single point of the bulk crystal in our DFT code, with a search for lower electronic states (3 atoms): 19 s on one H200."]}